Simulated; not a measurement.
{"formula": "Ba2PrNbO6", "space_group": "R-3", "property": "relaxed structure and formation energy", "method": {"name": "r²SCAN", "program": "our DFT code", "known_error": "On compounds of trivalent lanthanides with 4f in the core in our tests, it missed measured volumes by 1.5% and five formation enthalpies by 0.1 eV per atom on average. Its competing phases and elements may have used one too. Put on one zero, their energies agreed within 0.13 meV per atom in nine of ten, but about one magnetic run in fifty ended in another state."}, "notes": ["A learned potential took the relaxation's first steps, and DFT finished it. No distortion of lower symmetry was looked for, except any that an order of spins or orbitals brings, so the crystal may be unstable against one.", "The hull is built from a list of measured and predicted phases of these elements, in the same method. Most of those were relaxed by a learned potential and then loosely by DFT, which in a few left the potential's cell as it was.", "The formation energy is relative to bcc Ba, double hcp Pr, bcc Nb and O₂ molecules.", "Pr is calculated as trivalent, with its 4f electrons held in the core, so their moment and levels are left out. Its PAW file is pslibrary's, regenerated with an added f projector that was set by agreement with VASP.", "Holding 4f in the core leaves false steps in formation energy from one lanthanide to the next. In our tests against measurement, and relative to La₂O₃, the sesquioxides in plain r²SCAN are bound too weakly by 0.4 eV for each Pr, 0.25 for Nd and 0.1 for Sm, and too strongly by up to 0.1 for Tb to Er and 0.2 for Tm. Gd's and Lu's, with 4f in the valence, are 0.15 and 0.2 too weak on that scale. The steps are smaller in alloys. The energy above the hull mostly cancels these steps. A frozen 4f shell overstates the lanthanides' contraction. In our r²SCAN tests against measured cells, insulators' volumes were typically 2% too large with Pr or Nd and 1 to 2% too small with Dy to Tm, against 0.5% too large with Y, La or Lu.", "The gap in r²SCAN is usually too narrow, but the 4f levels that are left out, above all Pr's and Tb's, can really lie inside a wide gap, and make the real one narrower still."], "structure": {"cell": {"a": 6.133, "c": 14.796}, "sites": [["Ba", "6c", 0, 0, 0.252], ["Pr", "3a", 0, 0, 0], ["Nb", "3b", 0, 0, 0.5], ["O", "18f", 0.0319, 0.458, 0.2444]], "relaxed_in": "r²SCAN", "before_relaxation": {"source": "a calculated one from the Materials Project", "space_group": "R-3", "cell": {"a": 6.188, "c": 14.956}, "sites": [["Ba", "6c", 0, 0, 0.2508], ["Pr", "3a", 0, 0, 0], ["Nb", "3b", 0, 0, 0.5], ["O", "18f", 0.0293, 0.457, 0.2447]]}}, "values": {"formation_energy_eV_per_atom": -3.265, "energy_above_hull_meV_per_atom": 0, "band_gap_eV": 3.63, "gap_is_direct": true, "least_direct_gap_eV": 3.63, "density_g_per_cm3": 6.25, "volume_Å3_per_atom": 16.07, "magnetic_order_without_4f_moments": "none", "dimensions_of_bonding": 3, "is_polar": false, "nearest_neighbours_Å": {"Nb–O": 2.0, "Pr–O": 2.37, "Ba–O": 2.72}, "neighbours": {"Ba": "9 O (3 at 2.72, 3 at 3.01 and 3 at 3.12 Å) [3 more O at 3.43 Å]", "Pr": "6 O at 2.37 Å [PrO₆ octahedron]", "Nb": "6 O at 2.00 Å [NbO₆ octahedron]", "O": "1 Nb at 2.00 Å, 1 Pr at 2.37 Å and 3 Ba (1 at 2.72, 1 at 3.01 and 1 at 3.12 Å)"}, "shortest_distances_of_other_pairs_Å": {"Ba–Nb": 3.67, "Ba–Pr": 3.73}, "lowest_mixture_of_other_formulas": [{"formula": "Ba4Nb2O9", "space_group": "P6_3/m", "share_of_atoms": 0.75, "formation_energy_eV_per_atom": -3.145, "structure_is_from": "the Materials Project"}, {"formula": "Pr2O3", "space_group": "Ia-3", "share_of_atoms": 0.25, "formation_energy_eV_per_atom": -3.548, "structure_is_from": "the Materials Project"}], "energy_above_that_mixture_meV_per_atom": -19}, "measured": ["Measured on PrBa2NbO6 (Fm-3m): density 6.462 g/cm³.", "Measured on Ba2PrNbO6 (P21/c): volume 15.77 Å³/atom (diffraction)."], "notes_on_the_results": {"notes": ["Another structure of this formula, one from the Materials Project in space group P2_1/c, lies 1 meV per atom below the crystal, which counts as a tie, and has nearly the same volume.", "The relaxed crystal is itself among the listed phases, one from the Materials Project, and the Materials Project or the COD lists a sample in its space group.", "No moments survive from a start with parallel spins.", "The band gap is direct, at the zone-boundary point k = (0, 0.5, 1). The valence bands are as high at a point near k = (0.14, 0.38, 0.9), to within 0.01 eV. Here k is in the reciprocal axes of the conventional cell."]}, "run_times": {"relaxation_and_ground_state": ["Our DFT code, r²SCAN single point, 2 runs (10 atoms): 7 s (4×4×4 k-mesh, spin-polarised) and 8 s (6×6×6 k-mesh) on 4 vCPUs (AMD EPYC).", "Our DFT code, r²SCAN relaxation (10 atoms, 4×4×4 k-mesh, 5 steps): 8 s on 4 vCPUs (AMD EPYC).", "Our DFT code, r²SCAN single point with band energies, 2 runs (10 atoms, 4×4×4 k-mesh): 7 s (bands at 41 k-points) and 10 s (bands at 81 k-points) on 4 vCPUs (AMD EPYC).", "Together these used 2.7 vCPU-minutes."]}}